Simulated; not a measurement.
{"title": "Selective deposition: a molecule's loss from a full layer of BuPO₃H₂ [butylphosphonic acid] on wurtzite CoO(0001) with 5.7 bridging OH per nm² (a model of cobalt's native oxide), by H₂ [hydrogen]", "notation": "A star marks what is bound to the surface. Where an atom or a bond is called the face's, it may be the layer's.", "scope": "Only a few sorts of loss were searched, and “the by-product” is whatever leaves the layer. No other isomer of what leaves was searched.", "series": [{"series": "Selective deposition: a molecule's loss from a layer of BuPO₃H₂ [butylphosphonic acid] on each surface, by H₂ [hydrogen]", "what_changes": "the surface"}, {"series": "Selective deposition: a molecule's loss from a layer of each inhibitor on wurtzite CoO(0001) with 5.7 bridging OH per nm² (a model of cobalt's native oxide), by H₂ [hydrogen]", "what_changes": "the inhibitor"}, {"series": "Selective deposition: a molecule's loss from a layer of BuPO₃H₂ [butylphosphonic acid] on wurtzite CoO(0001) with 5.7 bridging OH per nm² (a model of cobalt's native oxide), by each co-reactant", "what_changes": "the co-reactant"}], "method": {"slab": "The slab was cut from the bulk crystal, with 3 bilayers, an OH across each pair of top Co, and H on half of its back's O, so that every Co is Co(II) with four bonds. The whole slab was relaxed, and its lowest bilayer then held. An anneal with a learned potential moved half of the OH to other pairs, which r²SCAN+rVV10 found lower. Its moments are opposed, in the lowest collinear order that a search found, and its lattice is kept hexagonal. It carries a layer of PC₄H₁₀O₃ and H from BuPO₃H₂, held by O–Co bonds (BuPO₃H₂ → PC₄H₁₀O₃* + H*), with 4 in the cell, or 2.8 per nm². Learned potentials proposed that packing, and it's full by our own criterion. For each sort of loss up to three molecules were tried, from the half that the potential finds better held (or the nearest pairs, for a disulfide), and the easiest is given. A weaker one may go sooner, and the last ones later. For this record DFT relaxed all but the 40 held atoms of the slab's 196 (Co₄₈P₄C₁₆H₆₀O₆₈), in a periodic cell of 12.74 by 12.74 Å at 120° (1.40 nm²) that is 30 Å high.", "dft": "Plane-wave PAW DFT in our DFT code, with a cutoff of 540 eV (around which the plane waves fade out), the Γ point alone, Gaussian smearing of 0.01 eV and a dipole correction. Each gas is one molecule in a box, at the same cutoff. Structures were converged on r²SCAN+rVV10's own forces, to 0.03 eV/Å unless a doubt says otherwise, by our optimiser, in which a learned potential only chooses the next point. Each energy is then a single point with a search for lower electronic states, magnetic ones included. That search keeps the slab's magnetic order. The values in HSE06-D3(BJ), optB88-vdW and rev-vdW-DF2 are such single points on r²SCAN+rVV10's structures, and not those methods' own minima or saddles. ωB97M-V was run only where r²SCAN+rVV10 gives the slab a gap of over 1.2 eV in all the states concerned.", "search_for_poses": "The bound state is the lowest unreacted one that the searches for reactions met, so only places near the reacting sites were tried.", "search_for_reactions": "The sorts of reaction were chosen by rule, from the molecule's groups and the face's sites. Each was searched with the potential PET-MAD (PET-MAD-S 1.6, learned from r²SCAN without spin), with D3(BJ) added, from many docked starts at a few sites of each kind, by climbing from half-made bonds and by driving them. DFT followed the likeliest paths of the likeliest sorts, going by their tops and by how firmly their products are held. A product is its own path's unless its outcome says otherwise, and a lower one may lie at another site. A saddle has a negative curvature in DFT, and was followed down on both sides. No barrier was searched for between the gas, the bound state and a path's own start. A lower path, or another reaction altogether, may exist.", "warnings": "The optimiser's points go through the program's interface for dynamics, which can warn of a trajectory's energy whenever the search jumps to an unrelated structure. A real change of electronic state at a given structure shows against its single point, and is then listed as a doubt.", "states": "All of these are r²SCAN+rVV10's, unless a key names another method. An atom's number is its place in the cell, and a bonded neighbour is any atom within about 1.3 times the sum of the covalent radii, which at a saddle can be a mere contact. Energies count from the surface before the step, with any arriving gas far away. An imaginary wavenumber is from DFT's curvature along a direction that the optimiser's model gave, so its size is a lower limit. Atoms' moments are Hirshfeld's. A slab's gap and edges are those of the whole thin slab at its k-points, surface states and underside included, so they aren't the material's own. Where a molecule has no bound empty level, its LUMO is a state of its box. The dipole is the whole cell's, and is positive where its positive end is on top. Lists of vibrations hold the other atoms still, and so can give a smaller imaginary one. Positions are those of the molecule and the atoms that hold it, with the vacuum along +z."}, "known_errors": ["This method's transition states missed our check against measurements: r²SCAN+rVV10 put 18 of 19, mostly of small molecules on silicon and metals, lower against the gas than experiments do, and was off by 0.38 eV on average (76% of their mean size, or 3.7 decades in a rate at 250 °C), and rev-vdW-DF2 by 0.30 eV (59%). A second check judged r²SCAN+rVV10's mean errors by pass marks that we fixed beforehand. Its measurements are mostly of small molecules, and its desorptions mostly of weakly bound ones, near 200 K. The 55 free-energy barriers to desorption from metals were 22% off, mostly too high, which passes, but is no better than guessing one value for all (rev-vdW-DF2 was 30% off, mostly too low, and misses). Without Au and Ag r²SCAN+rVV10's error is 32%, which would miss. The 31 on bare oxides and graphite were 18% off, which passes (rev-vdW-DF2 was 29% off, and misses). The 20 prefactors of desorption were 1.5 decades off, mostly too high, which only just passes, but is no better than guessing one value for all. The 16 free-energy barriers to a first reaction on metals were 26% off, mostly too low, which misses (rev-vdW-DF2 was 26% off, mostly too low, and misses). The 14 free-energy barriers to a layer's decomposition on metals were 51% off, mostly too high, which misses, and is no better than guessing one value for all (rev-vdW-DF2 was 50% off, and misses). The worst was four times too high, in a perfect layer that left its fragments no free site, and 3 more layers gave no value. The 10 chances that a precursor reacts at a collision were 4.2 decades off, too high in 8, which misses, and is no better than guessing one value for all (rev-vdW-DF2 was 4.0 decades off, too high in 8, and misses). About half of those references are our estimates from the dose that saturates a face, whereas the calculation is for its best site. The 12 chances that H₂ or CH₄ reacts at a collision with a metal were 1.6 decades off, too high in 12, which passes (rev-vdW-DF2 was 1.0 decades off, too high in 10, and passes). The 43 full layers' densities were 27% off, which misses. On metals the outcome was right for 42 of 43 molecules that react on heating, and 18 of 27 that leave whole, which misses. Another 5 of its slowest cases hadn't ended. No rate was checked for a precursor of Mo, Ru or Hf, on a native oxide, or for any precursor on a layer.", "Four cases with cobalt's spin, three of them on its oxide, were repeated in VASP as r²SCAN+rVV10 single points. Of their 14 energies, 12 agree within 0.03 eV (by 1% of their mean size, on average). The other two are 0.4 and 1.1 eV higher in VASP (32% and 24%), which kept another spin in the first, and probably another electronic state in the second. Two repeats on the metal didn't finish.", "Outside the rates, energies are electronic ones, extrapolated to no smearing, with no zero-point, thermal or entropy terms and no spin–orbit coupling. They hold for this slab and coverage, and the slab's size wasn't varied for this case.", "The layer is one small, perfect patch, and its neighbours' rearranging adds noise to every energy. A molecule beside a gap, a step or an earlier loss may go much sooner. One that has made further bonds to the face or to its neighbours, which this layer leaves out, may go much later.", "These are calculated steps on ideal slabs, and no forecast of whether or where a film grows, even where the methods agree. A rule that we built on such steps called 22 of 50 published cases of selective deposition rightly (44%), where always saying “no selectivity” gets 25.", "On the cobalt oxide, rev-vdW-DF2 and optB88-vdW nearly close the slab's gap (to 0.1 and 0.2 eV, against 0.9 in r²SCAN+rVV10 and 2.6 in HSE06-D3(BJ)), so their values there deserve less trust. For two layers' loss by heat they put the products 0.4 to 1.1 eV (18 to 36%) below r²SCAN+rVV10's, where HSE06-D3(BJ) put them 0.3 eV above."], "doubts": ["A real native oxide is disordered, has the metal beneath it, and is closer to Co(OH)₂ and rock-salt CoO, whose Co has six bonds. Wurtzite stands in for those because a rock-salt slab had several orbital states within about 0.1 eV, between which repeated runs differed. No Hubbard U is applied to Co.", "Some of these results are doubtful; see the notes after them."], "binding": {"value": {"quantity": "adsorption energy, which is negative where it binds. With its sign turned it's the barrier to desorption, if none lies in the way of adsorption"}, "held_by": "no bond or hydrogen bond, going by distances", "shortest_distances_Å": {"its H to the face's O": 2.69}, "states": {"the surface alone": {"bonded_neighbours_Å": {"O105": "H106 0.98, H116 0.99, Co86 2.11", "H106": "O105 0.98"}, "bader_charges_e": {"O105": -1.26, "H106": 0.64}, "moments_muB": {"cell": 0.0, "Co87": -2.59, "Co86": 2.59, "Co82": -2.57, "Co93": 2.55}, "gap_eV": {"r²SCAN+rVV10": 0.97, "HSE06-D3(BJ)": 2.67}, "band_edges_from_the_vacuum_eV": {"r²SCAN+rVV10": {"highest_filled": -3.77, "lowest_empty": -2.8}, "HSE06-D3(BJ)": {"highest_filled": -4.96, "lowest_empty": -2.28}}, "dipole_e_Å": -0.4}, "the free molecule": {"bonded_neighbours_Å": {"H197": "H198 0.74"}, "bader_charges_e": {"H197": 0.0}, "homo_lumo_gap_eV": {"r²SCAN+rVV10": 10.91, "HSE06-D3(BJ)": 11.49}}, "the bound molecule": {"bonded_neighbours_Å": {"O105": "H106 0.98, H116 0.99, Co86 2.11", "H106": "O105 0.98", "H197": "H198 0.74"}, "bader_charges_e": {"O105": -1.26, "H106": 0.64, "H197": 0.02, "sum over the atoms from the gas": 0.0}, "moments_muB": {"cell": 0.0, "Co87": -2.59, "Co86": 2.59, "Co82": -2.57, "Co93": 2.55}, "gap_eV": {"r²SCAN+rVV10": 0.98, "HSE06-D3(BJ)": 2.68}, "dipole_e_Å": -0.39}}, "vibrations": {"method": "r²SCAN+rVV10, harmonic, with imaginary wavenumbers written as negative", "moving_atoms": "H2", "zero_point_energy_less_the_reactants_eV": 0.05, "wavenumbers_per_cm": [4383, 218, 186, 162, 151, 74]}}, "reactions": [{"sort": "the group's replacement by the co-reactant", "equation": "C₄H₉O₃P* + H* + H₂ → BuPO₃H₂ + H* (path 1 of 2)", "reacting_bonds": {"bonds_to_form": ["H198–O146", "H157–O147", "H197–Co96"], "bonds_to_break": ["H197–H198", "O119–H157"], "bonds_free_to_break_or_stay": ["O145–Co81", "O146–Co96", "O147–Co93"]}, "outcome": "Two saddles were found on the path. DFT relaxed another start at this site to a minimum with the by-product still adsorbed, and that gives the products on the surface. It's also the other path's product. This path wasn't joined to it.", "values": [{"quantity": "barrier, from the bound molecule to the highest saddle"}, {"quantity": "energy of the highest saddle, from the reactants apart", "eV": {"HSE06-D3(BJ)": 1.69, "optB88-vdW": 1.25, "rev-vdW-DF2": 1.23}}, {"quantity": "reaction energy with all the products on the surface, from the reactants apart", "eV": {"r²SCAN+rVV10": 1.15, "HSE06-D3(BJ)": 1.25, "optB88-vdW": 0.91, "rev-vdW-DF2": 0.85}, "agreement": "The slab's 4 methods with dispersion agree on the sign, and span 0.40 eV, or 35% of r²SCAN+rVV10's value."}, {"quantity": "reaction energy with the by-product in the gas, from the reactants apart", "eV": {"r²SCAN+rVV10": 3.26, "HSE06-D3(BJ)": 3.37, "optB88-vdW": 2.73, "rev-vdW-DF2": 2.32}, "agreement": "The slab's 4 methods with dispersion agree on the sign, and span 1.05 eV, or 32% of r²SCAN+rVV10's value."}, {"quantity": "desorption energy of the by-product, which includes the surface's relaxation afterwards, with no barrier searched for"}], "notes": ["Where two minima follow each other on the path, the saddle between them wasn't located. They can differ in conformation or in bonding."], "states": [{"state": "the path's start", "is": "a minimum", "energy_eV": 0.22, "lengths_Å": {"H198–O146": 4.02, "H157–O147": 1.57, "H197–Co96": 5.94, "H197–H198": 0.74, "O119–H157": 1.01, "O145–Co81": 2.01, "O146–Co96": 2.0, "O147–Co93": 2.05}, "bonded_neighbours_Å": {"Co81": "O66 1.90, O65 1.94, O77 1.97, O145 2.01", "Co93": "O77 1.98, O78 1.99, O73 2.02, O147 2.05, O113 2.18", "Co96": "O80 1.94, O77 1.95, O76 1.95, O146 2.00", "O119": "H120 0.99, H157 1.01, Co92 2.06", "O145": "P144 1.54, Co81 2.01", "O146": "P144 1.54, Co96 2.00", "O147": "P144 1.54, Co93 2.05", "H157": "O119 1.01", "H197": "H198 0.74", "H198": "H197 0.74"}, "bader_charges_e": {"Co81": 1.27, "Co93": 1.34, "Co96": 1.28, "O119": -1.26, "O145": -1.52, "O146": -1.52, "O147": -1.52, "H157": 0.65, "H197": -0.03, "H198": 0.03, "sum over the atoms from the gas": 0.0}, "moments_muB": {"cell": 0.0, "Co86": 2.63, "Co93": 2.57, "Co94": -2.55, "Co82": -2.54}, "gap_eV": {"r²SCAN+rVV10": 1.03, "HSE06-D3(BJ)": 2.7}, "dipole_e_Å": -0.54, "other_bonds_since_the_reactants": "Co82–O128 and Co87–O107 parted"}, {"state": "saddle 1", "is": "a saddle", "energy_eV": 1.4, "lengths_Å": {"H198–O146": 1.17, "H157–O147": 1.68, "H197–H198": 1.05, "O119–H157": 1.0, "O145–Co81": 2.01, "O146–Co96": 3.04, "O147–Co93": 2.07}, "angles_deg": {"H197–H198–O146": 175, "Co96–O146–H198": 30, "O119–H157–O147": 170, "Co93–O147–H157": 90, "H198–H197–Co96": 101, "O146–Co96–H197": 45}, "imaginary_wavenumber_per_cm": 228, "bonded_neighbours_Å": {"Co81": "O66 1.91, O65 1.94, O77 1.96, O145 2.01", "Co93": "O77 1.99, O78 2.01, O73 2.03, O147 2.07, O113 2.17", "O119": "H120 0.99, H157 1.00, Co92 2.08", "O145": "P144 1.54, Co81 2.01", "O146": "H198 1.17, P144 1.55", "O147": "P144 1.53, Co93 2.07", "H157": "O119 1.00", "H197": "Co96 1.64", "H198": "O146 1.17"}, "bader_charges_e": {"Co81": 1.28, "Co93": 1.34, "Co96": 1.15, "O119": -1.26, "O145": -1.52, "O146": -1.46, "O147": -1.53, "H157": 0.64, "H197": -0.41, "H198": 0.47}, "moments_muB": {"cell": 0.0, "Co86": 2.59, "Co93": 2.57, "Co95": 2.55, "Co94": -2.55}, "gap_eV": {"r²SCAN+rVV10": 1.04, "HSE06-D3(BJ)": 2.72}, "dipole_e_Å": -0.67, "other_bonds_since_the_reactants": "Co82–O128 and Co87–O107 parted"}, {"state": "intermediate 1", "is": "a minimum", "energy_eV": 1.4, "lengths_Å": {"H198–O146": 1.08, "H157–O147": 1.71, "H197–Co96": 1.62, "H197–H198": 1.17, "O119–H157": 1.0, "O145–Co81": 2.01, "O146–Co96": 3.11, "O147–Co93": 2.08}, "other_bonds_since_the_reactants": "Co82–O128 and Co87–O107 parted"}, {"state": "intermediate 2", "is": "a minimum", "energy_eV": 1.24, "lengths_Å": {"H198–O146": 0.98, "H157–O147": 1.75, "H197–Co96": 1.57, "H197–H198": 2.87, "O119–H157": 1.0, "O145–Co81": 2.0, "O146–Co96": 3.92, "O147–Co93": 3.57}, "other_bonds_since_the_reactants": "Co82–O128 and Co87–O107 parted"}, {"state": "saddle 2", "is": "a saddle", "lengths_Å": {"H198–O146": 0.98, "H157–O147": 1.14, "H197–Co96": 1.57, "H197–H198": 2.61, "O119–H157": 1.31, "O145–Co81": 2.01, "O146–Co96": 3.93, "O147–Co93": 3.52}, "angles_deg": {"H197–H198–O146": 75, "Co96–O146–H198": 73, "O119–H157–O147": 167, "Co93–O147–H157": 61, "H198–H197–Co96": 127, "O146–Co96–H197": 22}, "imaginary_wavenumber_per_cm": 361, "bonded_neighbours_Å": {"Co81": "O66 1.93, O77 1.95, O65 1.96, O145 2.01", "Co93": "O77 1.93, O78 1.96, O73 1.96, O113 2.00", "Co96": "H197 1.57, O77 1.96, O80 1.96, O76 1.96", "O119": "H120 0.97, Co92 2.00", "O145": "P144 1.53, Co81 2.01", "O146": "H198 0.98, P144 1.58", "O147": "H157 1.14, P144 1.52", "H157": "O147 1.14", "H197": "Co96 1.57", "H198": "O146 0.98"}, "bader_charges_e": {"Co81": 1.29, "Co93": 1.3, "Co96": 1.08, "O119": -1.24, "O145": -1.54, "O146": -1.46, "O147": -1.51, "H157": 0.67, "H197": -0.42, "H198": 0.66}, "moments_muB": {"cell": 0.0, "Co86": 2.6, "Co87": -2.54, "Co92": 2.53, "Co82": -2.53}, "gap_eV": {"r²SCAN+rVV10": 1.03, "HSE06-D3(BJ)": 2.51}, "dipole_e_Å": -0.75, "other_bonds_since_the_reactants": "Co82–O128 and Co87–O107 parted"}, {"state": "the path's end", "is": "a minimum", "energy_eV": 1.6, "lengths_Å": {"H198–O146": 0.99, "H157–O147": 0.99, "H197–Co96": 1.59, "H197–H198": 2.61, "O119–H157": 1.88, "O145–Co81": 2.02, "O146–Co96": 4.12, "O147–Co93": 3.8}, "bonded_neighbours_Å": {"Co81": "O66 1.93, O77 1.95, O65 1.96, O145 2.02", "Co93": "O77 1.93, O73 1.96, O78 1.96, O113 2.00", "Co96": "H197 1.59, O77 1.96, O76 1.96, O80 1.97", "O119": "H120 0.97, Co92 1.94", "O145": "P144 1.52, Co81 2.02", "O146": "H198 0.99, P144 1.56", "O147": "H157 0.99, P144 1.55", "H157": "O147 0.99", "H197": "Co96 1.59", "H198": "O146 0.99"}, "bader_charges_e": {"Co81": 1.29, "Co93": 1.3, "Co96": 1.1, "O119": -1.23, "O145": -1.54, "O146": -1.48, "O147": -1.47, "H157": 0.67, "H197": -0.45, "H198": 0.67}, "moments_muB": {"cell": 0.0, "Co86": 2.6, "Co82": -2.54, "Co95": 2.53, "Co93": 2.53}, "gap_eV": {"r²SCAN+rVV10": 1.04, "HSE06-D3(BJ)": 2.64}, "dipole_e_Å": -0.72, "other_bonds_since_the_reactants": "Co82–O128 and Co87–O107 parted"}, {"state": "the surface after the step", "is": "a minimum", "lengths_Å": {"H197–Co96": 1.76}, "bonded_neighbours_Å": {"Co81": "H197 1.77, O77 1.93, O65 1.95, O66 1.96", "Co93": "O77 1.93, O73 1.94, O78 1.94, O113 1.99", "Co96": "H197 1.76, O77 1.92, O80 1.95, O76 1.95", "O119": "H120 0.98, H195 1.04, Co92 2.07", "H197": "Co96 1.76, Co81 1.77"}, "bader_charges_e": {"Co81": 1.15, "Co93": 1.29, "Co96": 1.14, "O119": -1.28, "H197": -0.45}, "moments_muB": {"cell": 0.0, "Co92": 2.59, "Co87": -2.57, "Co91": -2.54, "Co95": 2.52}, "gap_eV": {"r²SCAN+rVV10": 1.04, "HSE06-D3(BJ)": 2.75}, "band_edges_from_the_vacuum_eV": {"r²SCAN+rVV10": {"highest_filled": -4.49, "lowest_empty": -3.46}, "HSE06-D3(BJ)": {"highest_filled": -5.71, "lowest_empty": -2.97}}, "dipole_e_Å": -0.92, "other_bonds_since_the_reactants": "Co81–H197, Co87–O184, Co91–O183, Co92–O184 and O119–H195 formed, and Co82–O128, Co86–O107, Co87–O107 and O185–H195 parted"}, {"state": "the leaving gas", "is": "a molecule of PC₄H₁₁O₃", "lengths_Å": {"H198–O146": 0.96, "H157–O147": 0.96}, "bonded_neighbours_Å": {"O145": "P144 1.47", "O146": "H198 0.96, P144 1.60", "O147": "H157 0.96, P144 1.60", "H157": "O147 0.96", "H198": "O146 0.96"}, "bader_charges_e": {"O145": -1.54, "O146": -1.4, "O147": -1.39, "H157": 0.61, "H198": 0.61}, "homo_lumo_gap_eV": {"r²SCAN+rVV10": 6.68, "HSE06-D3(BJ)": 7.22}}, {"state": "the products together on the surface", "bonded_neighbours_Å": {"Co81": "O66 1.91, O77 1.94, O65 1.96, O145 2.01", "Co93": "O77 1.93, O78 1.95, O73 1.95, O113 2.04", "Co96": "H197 1.60, O77 1.95, O76 1.95, O80 1.97", "O119": "H120 0.97, Co92 1.97", "O145": "P144 1.51, Co81 2.01", "O146": "H198 0.98, P144 1.58", "O147": "H157 1.01, P144 1.54", "H157": "O147 1.01", "H197": "Co96 1.60", "H198": "O146 0.98"}, "bader_charges_e": {"Co81": 1.29, "Co93": 1.29, "Co96": 1.11, "O119": -1.24, "O145": -1.54, "O146": -1.46, "O147": -1.49, "H157": 0.68, "H197": -0.46, "H198": 0.66}, "moments_muB": {"cell": 0.0, "Co87": -2.62, "Co86": 2.59, "Co82": -2.57, "Co92": 2.56}, "gap_eV": {"r²SCAN+rVV10": 0.96, "HSE06-D3(BJ)": 2.63}, "dipole_e_Å": -0.49}], "vibrations_at_its_top": {"method": "r²SCAN+rVV10, harmonic, with imaginary wavenumbers written as negative", "moving_atoms": "C4H16O5P", "zero_point_energy_less_the_reactants_eV": 0.09, "wavenumbers_per_cm": [3655, 3387, 3297, 3288, 3118, 3085, 3081, 3064, 3040, 3021, 3019, 3002, 2981, 2977, 1782, 1650, 1519, 1499, 1487, 1483, 1476, 1441, 1395, 1386, 1342, 1326, 1300, 1250, 1232, 1224, 1189, 1170, 1115, 1104, 1090, 1072, 1054, 1039, 1033, 996, 941, 912, 898, 894, 878, 836, 802, 787, 750, 712, 702, 678, 577, 527, 480, 462, 424, 385, 350, 328, 305, 286, 284, 261, 255, 230, 222, 180, 169, 139, 136, 125, 113, 100, 96, 66, 43, -329]}, "positions_Å": {"the surface after the step": "O65 1.54 0.81 12.24; O66 -0.02 3.40 12.23; O73 -4.87 0.89 12.24; O76 -3.10 -1.79 12.34; O77 -1.88 1.04 12.01; O78 -3.21 3.85 12.25; O80 -0.04 -1.78 12.15; Co81 -0.19 1.53 12.81; Co92 -4.74 -0.91 13.10; Co93 -3.36 1.99 12.78; Co96 -1.54 -0.70 12.76; O113 -3.19 2.31 14.73; O119 -4.54 0.01 14.94; H120 -5.42 0.38 15.18; H195 -4.19 -0.70 15.60; H197 -0.61 0.23 13.94"}, "notes_on_the_results": {"doubts": ["By the surface after the step, O185–H195 parted too. The energies include that."]}}, {"sort": "the group's replacement by the co-reactant", "equation": "C₄H₉O₃P* + H* + H₂ → BuPO₃H₂ + H* (path 2 of 2)", "outcome": "All the structures that it had calculated, on any proposed path, were then linked to their near neighbours. The top that is given is the highest structure on the lowest such chain from the whole molecule to a product of this sort, perhaps at another site. A gap in it was bridged by driving the bonds in DFT. That product is the one given on the surface. The products apart are the first search's, at the same site. Any doubts or notes on a saddle or a path are the first search's. The product has a lower form, which a learned potential found and DFT relaxed, and the way to it wasn't calculated.", "doubts": ["Its top is the highest structure on the lowest way through all that DFT's search calculated, and may be no true saddle."], "values": [{"quantity": "barrier, from the bound molecule to the approximate top"}, {"quantity": "energy of the approximate top, from the reactants apart", "eV": {"r²SCAN+rVV10": 1.17, "HSE06-D3(BJ)": 1.28, "optB88-vdW": 0.96, "rev-vdW-DF2": 0.9}, "agreement": "The slab's 4 methods with dispersion agree on the sign, and span 0.38 eV, or 32% of r²SCAN+rVV10's value."}, {"quantity": "reaction energy with all the products on the surface, from the reactants apart", "eV": {"r²SCAN+rVV10": 1.15, "HSE06-D3(BJ)": 1.25, "optB88-vdW": 0.91, "rev-vdW-DF2": 0.85}, "agreement": "The slab's 4 methods with dispersion agree on the sign, and span 0.40 eV, or 35% of r²SCAN+rVV10's value."}, {"quantity": "reaction energy with the by-product in the gas, from the reactants apart", "eV": {"r²SCAN+rVV10": 3.37, "optB88-vdW": 2.95, "rev-vdW-DF2": 2.53}}, {"quantity": "the same, with the product in its settled form", "eV": {"r²SCAN+rVV10": 2.83, "HSE06-D3(BJ)": 2.93, "optB88-vdW": 2.63, "rev-vdW-DF2": 2.25}, "agreement": "The slab's 4 methods with dispersion agree on the sign, and span 0.68 eV, or 24% of r²SCAN+rVV10's value."}, {"quantity": "desorption energy of the by-product, which includes the surface's relaxation afterwards, with no barrier searched for"}], "notes": ["Where two minima follow each other on the path, the saddle between them wasn't located. They can differ in conformation or in bonding."], "states": [{"state": "the approximate top", "lengths_Å": {"H198–O146": 0.98, "H157–O147": 1.15, "H197–Co96": 1.6, "H197–H198": 2.35, "O119–H157": 1.29, "O145–Co81": 1.99, "O146–Co96": 4.29, "O147–Co93": 3.76}, "bonded_neighbours_Å": {"Co81": "O66 1.92, O77 1.95, O65 1.96, O145 1.99", "Co93": "O77 1.93, O78 1.94, O73 1.95, O113 2.04", "Co96": "H197 1.60, O77 1.95, O76 1.95, O80 1.96", "O119": "H120 0.97, Co92 2.01", "O145": "P144 1.53, Co81 1.99", "O146": "H198 0.98, P144 1.59", "O147": "H157 1.15, P144 1.51", "H157": "O147 1.15", "H197": "Co96 1.60", "H198": "O146 0.98"}, "bader_charges_e": {"Co81": 1.29, "Co93": 1.29, "Co96": 1.1, "O119": -1.25, "O145": -1.54, "O146": -1.45, "O147": -1.51, "H157": 0.67, "H197": -0.45, "H198": 0.64}, "moments_muB": {"cell": 0.0, "Co87": -2.62, "Co86": 2.59, "Co82": -2.57, "Co92": 2.56}, "gap_eV": {"r²SCAN+rVV10": 0.97, "HSE06-D3(BJ)": 2.64}, "dipole_e_Å": -0.54}, {"state": "the surface after the step", "is": "a minimum", "lengths_Å": {"H197–Co96": 1.79}, "bonded_neighbours_Å": {"Co81": "H197 1.77, O66 1.92, O77 1.93, O65 1.96", "Co93": "O77 1.91, O78 1.93, O73 1.94, O113 2.03", "Co96": "H197 1.79, O77 1.91, O80 1.95, O76 1.96", "O119": "H120 0.97, H195 1.05, Co92 1.95", "H197": "Co81 1.77, Co96 1.79"}, "bader_charges_e": {"Co81": 1.12, "Co93": 1.28, "Co96": 1.14, "O119": -1.27, "H197": -0.46}, "moments_muB": {"cell": 0.0, "Co87": -2.62, "Co86": 2.6, "Co82": -2.57, "Co92": 2.56}, "gap_eV": {"r²SCAN+rVV10": 0.93, "HSE06-D3(BJ)": 2.66}, "band_edges_from_the_vacuum_eV": {"r²SCAN+rVV10": {"highest_filled": -4.13, "lowest_empty": -3.2}, "HSE06-D3(BJ)": {"highest_filled": -5.32, "lowest_empty": -2.66}}, "dipole_e_Å": -0.71, "other_bonds_since_the_reactants": "Co81–H197 and O119–H195 formed, and O185–H195 parted"}, {"state": "the settled product", "bonded_neighbours_Å": {"Co81": "O77 1.96, O66 2.03, O65 2.04, O105 2.05", "Co93": "O77 1.91, O78 1.93, O73 1.93, O113 2.04", "Co96": "H197 1.67, O77 1.92, O80 1.96, O76 1.96", "O119": "H120 0.98, H195 1.03, Co92 2.09", "H197": "Co96 1.67"}, "bader_charges_e": {"Co81": 1.29, "Co93": 1.27, "Co96": 1.12, "O119": -1.28, "H197": -0.45}, "moments_muB": {"cell": 0.0, "Co92": 2.59, "Co87": -2.58, "Co82": -2.57, "Co86": 2.54}, "gap_eV": {"r²SCAN+rVV10": 1.02, "HSE06-D3(BJ)": 2.59}, "dipole_e_Å": -0.58}, {"state": "the products together on the surface", "bonded_neighbours_Å": {"Co81": "O66 1.91, O77 1.94, O65 1.96, O145 2.01", "Co93": "O77 1.93, O78 1.95, O73 1.95, O113 2.04", "Co96": "H197 1.60, O77 1.95, O76 1.95, O80 1.97", "O119": "H120 0.97, Co92 1.97", "O145": "P144 1.51, Co81 2.01", "O146": "H198 0.98, P144 1.58", "O147": "H157 1.01, P144 1.54", "H157": "O147 1.01", "H197": "Co96 1.60", "H198": "O146 0.98"}, "bader_charges_e": {"Co81": 1.29, "Co93": 1.29, "Co96": 1.11, "O119": -1.24, "O145": -1.54, "O146": -1.46, "O147": -1.49, "H157": 0.68, "H197": -0.46, "H198": 0.66}, "moments_muB": {"cell": 0.0, "Co87": -2.62, "Co86": 2.59, "Co82": -2.57, "Co92": 2.56}, "gap_eV": {"r²SCAN+rVV10": 0.96, "HSE06-D3(BJ)": 2.63}, "dipole_e_Å": -0.49}], "notes_on_the_results": {"doubts": ["By the surface after the step, O185–H195 parted too. The energies include that."]}}], "notes_on_the_results": {"doubts": ["The layer is crowded, in that its weakest molecule gains 0.6 eV less than a lone one in r²SCAN+rVV10. Any one molecule's loss can relieve that, so a fast loss may only thin the layer."]}, "run_times": ["r²SCAN+rVV10 relaxation in our DFT code, with the learned potential PET-MAD, given Zn for Co, choosing the steps, 11 runs (179 to 198 atoms): 492 to 2,292 s each on 16 vCPUs (AMD EPYC, Intel Xeon).", "r²SCAN+rVV10 single point in our DFT code, with a search for lower electronic states, 24 runs (179 to 198 atoms): 294 to 1,763 s each on 16 vCPUs (AMD EPYC, Intel Xeon).", "r²SCAN+rVV10 relaxation of a molecule in our DFT code, with the learned potential PET-MAD choosing the steps, 3 runs (2 to 19 atoms): 13 to 39 s each on 8 vCPUs (AMD EPYC).", "r²SCAN+rVV10 single point of a molecule in our DFT code, with a search for lower electronic states, 3 runs (2 to 19 atoms): 18 to 43 s each on 8 vCPUs (AMD EPYC).", "search for the step's paths with the learned potential PET-MAD and D3(BJ) (198 atoms): 14,627 s on 32 vCPUs (AMD EPYC).", "r²SCAN+rVV10 search for saddles and their ends in our DFT code, with the learned potential PET-MAD, given Zn for Co, choosing the steps, 3 runs (198 atoms): 4,909 to 19,034 s each on 16 vCPUs (AMD EPYC).", "anneals by molecular dynamics, and relaxations with a learned potential, and not DFT, 2 runs (179 atoms): 41 to 53 s each on one shared H100.", "rev-vdW-DF2 single point in our DFT code, with a search for lower electronic states, 4 runs (179 to 198 atoms): 160 to 653 s each on 16 vCPUs (AMD EPYC, Intel Xeon).", "optB88-vdW single point in our DFT code, with a search for lower electronic states, 4 runs (179 to 198 atoms): 162 to 846 s each on 16 vCPUs (AMD EPYC, Intel Xeon).", "HSE06-D3(BJ) single point in our DFT code, with a search for lower electronic states, 4 runs (179 to 198 atoms): 1,938 to 4,479 s each on 16 vCPUs (AMD EPYC, Intel Xeon).", "rev-vdW-DF2 single point of a molecule in our DFT code, with a search for lower electronic states, 3 runs (2 to 19 atoms): 10 to 33 s each on 8 vCPUs (AMD EPYC).", "optB88-vdW single point of a molecule in our DFT code, with a search for lower electronic states, 3 runs (2 to 19 atoms): 10 to 34 s each on 8 vCPUs (AMD EPYC).", "HSE06-D3(BJ) single point of a molecule in our DFT code, with a search for lower electronic states (2 atoms): 9 s on 8 vCPUs (AMD EPYC).", "HSE06-D3(BJ) single point of a molecule in our DFT code, with a search for lower electronic states, 2 runs (19 atoms): 46 to 60 s each on 16 vCPUs (Intel Xeon).", "rev-vdW-DF2 single points on 5 structures in our DFT code, with a search for lower electronic states, 2 runs (198 atoms): 1,933 to 2,185 s each on 16 vCPUs (Intel Xeon).", "optB88-vdW single points on 5 structures in our DFT code, with a search for lower electronic states, 2 runs (198 atoms): 1,421 to 1,459 s each on 16 vCPUs (AMD EPYC, Intel Xeon).", "HSE06-D3(BJ) single points on 5 structures in our DFT code, with a search for lower electronic states, 2 runs (198 atoms): 26,714 to 32,672 s each on 16 vCPUs (Intel Xeon).", "r²SCAN+rVV10 force constants by finite differences in our DFT code, 16 runs (179 to 198 atoms): 1,798 to 6,503 s each on 16 vCPUs (AMD EPYC, Intel Xeon).", "r²SCAN+rVV10 force constants by finite differences in our DFT code, 2 runs (2 to 19 atoms): 25 to 621 s each on 8 vCPUs (AMD EPYC)."]}